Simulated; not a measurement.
{"series": "Core levels of the products of the adsorption of HfCl4 on Si(111)", "what_changes": "how the surface is ended", "about": "These values are gathered from the members' own records, and the series may have further members that aren't given here. A pair of members is compared in the methods that have both. The methods disagree on it if two put it in opposite orders, each by more than any stated margin, and it's otherwise too close to tell if one is within that margin. Signs are counted likewise. A percentage is null where the mean size is within the margin. Agreement between methods doesn't show that they're right.", "quantities": [{"quantity": "Hf 4f7/2 binding energy from the clean face's vacuum level, in eV", "methods_and_checks": ["Plane-wave PAW DFT in VASP 6.6.1, as the difference of total energies with and without a core hole, corrected on a surface for the hole's periodic images. Each functional takes the same structure, which r²SCAN+rVV10 in our DFT code relaxed, mostly from a learned potential's proposal. Each element's binding energies are tied to one measured line, so the functionals' agreement on their size shows little, and it's their changes between members that test them. The runs have a frozen core, and on our test molecules r²SCAN's 2p shifts of Al, Si, P and S were on average 6 to 7% larger than all-electron PySCF's, by up to 0.6 eV, and some metals' were off by as large a share or more. A small shift whose initial- and final-state parts nearly cancel can be off by a larger one. A member with unlike atoms of an element gives the sort that its note names. Unless the quantity names an element, that atom can be of another element from one member to the next, as the one that binds comes first. Outside metals each face has its own zero, its vacuum level, so a change of binding energy between faces includes that of their potentials, and spectra wouldn't show it as it stands. Members can differ in their site and coverage, and their own records have the known errors."], "members": [{"member": "bare Si(111), with adatoms and rest atoms (2×2)", "note": "4f7/2 of Hf in Cl3Hf, bonded to 3 Cl, and to 2 Si of the surface; its own record has a doubt; its sort is unchecked against measurements. Its energy was slow to settle, probably as electrons drifted into a level that the hole pulls down, so every functional's value may include some or all of that transfer.", "r²SCAN": 20.94, "HSE06": 20.87, "PBEsol": 20.7}, {"member": "Si(111), with one F on each top Si atom", "note": "4f7/2 of Hf in Cl3Hf, bonded to 3 Cl, and to 2 F of the surface; its sort is unchecked against measurements", "r²SCAN": 23.65, "HSE06": 23.69, "PBEsol": 23.22}], "agreement": {"margin": 0.1, "all methods": {"on_each_member's_sign": {"agree": 2, "disagree": 0}, "on_each_pair's_order": {"agree": 1, "disagree": 0}}, "HSE06 against r²SCAN": {"on_each_member's_sign": {"agree": 2, "disagree": 0}, "on_each_pair's_order": {"agree": 1, "disagree": 0}, "mean_difference": -0.015, "mean_absolute_difference_as_percent_of_the_mean_size": 0.2, "mean_absolute_difference_in_changes_between_members_as_percent_of_their_mean_size": 4.1}, "PBEsol against r²SCAN": {"on_each_member's_sign": {"agree": 2, "disagree": 0}, "on_each_pair's_order": {"agree": 1, "disagree": 0}, "mean_difference": -0.335, "mean_absolute_difference_as_percent_of_the_mean_size": 1.5, "mean_absolute_difference_in_changes_between_members_as_percent_of_their_mean_size": 7.0}}}, {"quantity": "shift from free HfCl4's Hf bonded to 4 Cl, in eV", "methods_and_checks": ["Plane-wave PAW DFT in VASP 6.6.1, as the difference of total energies with and without a core hole, corrected on a surface for the hole's periodic images. Each functional takes the same structure, which r²SCAN+rVV10 in our DFT code relaxed, mostly from a learned potential's proposal. Each element's binding energies are tied to one measured line, so the functionals' agreement on their size shows little, and it's their changes between members that test them. The runs have a frozen core, and on our test molecules r²SCAN's 2p shifts of Al, Si, P and S were on average 6 to 7% larger than all-electron PySCF's, by up to 0.6 eV, and some metals' were off by as large a share or more. A small shift whose initial- and final-state parts nearly cancel can be off by a larger one. A member with unlike atoms of an element gives the sort that its note names. Unless the quantity names an element, that atom can be of another element from one member to the next, as the one that binds comes first. Outside metals each face has its own zero, its vacuum level, so a change of binding energy between faces includes that of their potentials, and spectra wouldn't show it as it stands. Members can differ in their site and coverage, and their own records have the known errors."], "members": [{"member": "bare Si(111), with adatoms and rest atoms (2×2)", "note": "4f7/2 of Hf in Cl3Hf, bonded to 3 Cl, and to 2 Si of the surface; counted from free HfCl4's Hf bonded to 4 Cl; its own record has a doubt; its sort is unchecked against measurements. Its energy was slow to settle, probably as electrons drifted into a level that the hole pulls down, so every functional's value may include some or all of that transfer.", "r²SCAN": -3.32, "HSE06": -3.4, "PBEsol": -3.19}, {"member": "Si(111), with one F on each top Si atom", "note": "4f7/2 of Hf in Cl3Hf, bonded to 3 Cl, and to 2 F of the surface; counted from free HfCl4's Hf bonded to 4 Cl; its sort is unchecked against measurements", "r²SCAN": -0.62, "HSE06": -0.58, "PBEsol": -0.67}], "agreement": {"margin": 0.1, "all methods": {"on_each_member's_sign": {"agree": 2, "disagree": 0}, "on_each_pair's_order": {"agree": 1, "disagree": 0}}, "HSE06 against r²SCAN": {"on_each_member's_sign": {"agree": 2, "disagree": 0}, "on_each_pair's_order": {"agree": 1, "disagree": 0}, "mean_difference": -0.02, "mean_absolute_difference_as_percent_of_the_mean_size": 3.0, "mean_absolute_difference_in_changes_between_members_as_percent_of_their_mean_size": 4.4}, "PBEsol against r²SCAN": {"on_each_member's_sign": {"agree": 2, "disagree": 0}, "on_each_pair's_order": {"agree": 1, "disagree": 0}, "mean_difference": 0.04, "mean_absolute_difference_as_percent_of_the_mean_size": 4.6, "mean_absolute_difference_in_changes_between_members_as_percent_of_their_mean_size": 6.7}}}, {"quantity": "Cl 2p3/2 binding energy from the clean face's vacuum level, in eV", "methods_and_checks": ["Plane-wave PAW DFT in VASP 6.6.1, as the difference of total energies with and without a core hole, corrected on a surface for the hole's periodic images. Each functional takes the same structure, which r²SCAN+rVV10 in our DFT code relaxed, mostly from a learned potential's proposal. Each element's binding energies are tied to one measured line, so the functionals' agreement on their size shows little, and it's their changes between members that test them. The runs have a frozen core, and on our test molecules r²SCAN's 2p shifts of Al, Si, P and S were on average 6 to 7% larger than all-electron PySCF's, by up to 0.6 eV, and some metals' were off by as large a share or more. A small shift whose initial- and final-state parts nearly cancel can be off by a larger one. A member with unlike atoms of an element gives the sort that its note names. Unless the quantity names an element, that atom can be of another element from one member to the next, as the one that binds comes first. Outside metals each face has its own zero, its vacuum level, so a change of binding energy between faces includes that of their potentials, and spectra wouldn't show it as it stands. Members can differ in their site and coverage, and their own records have the known errors."], "members": [{"member": "bare Si(111), with adatoms and rest atoms (2×2)", "note": "2p3/2 of Cl, bonded to Si of the surface; its sort is unchecked against measurements", "r²SCAN": 203.93, "HSE06": 203.85, "PBEsol": 203.88}, {"member": "Si(111), with one F on each top Si atom", "note": "2p3/2 of Cl, bonded to Si of the surface; its sort is unchecked against measurements", "r²SCAN": 205.36, "HSE06": 205.39, "PBEsol": 205.27}], "agreement": {"margin": 0.1, "all methods": {"on_each_member's_sign": {"agree": 2, "disagree": 0}, "on_each_pair's_order": {"agree": 1, "disagree": 0}}, "HSE06 against r²SCAN": {"on_each_member's_sign": {"agree": 2, "disagree": 0}, "on_each_pair's_order": {"agree": 1, "disagree": 0}, "mean_difference": -0.025, "mean_absolute_difference_as_percent_of_the_mean_size": 0.0, "mean_absolute_difference_in_changes_between_members_as_percent_of_their_mean_size": 7.7}, "PBEsol against r²SCAN": {"on_each_member's_sign": {"agree": 2, "disagree": 0}, "on_each_pair's_order": {"agree": 1, "disagree": 0}, "mean_difference": -0.07, "mean_absolute_difference_as_percent_of_the_mean_size": 0.0, "mean_absolute_difference_in_changes_between_members_as_percent_of_their_mean_size": 2.8}}}, {"quantity": "shift from free HfCl4's Cl bonded to Hf, in eV", "methods_and_checks": ["Plane-wave PAW DFT in VASP 6.6.1, as the difference of total energies with and without a core hole, corrected on a surface for the hole's periodic images. Each functional takes the same structure, which r²SCAN+rVV10 in our DFT code relaxed, mostly from a learned potential's proposal. Each element's binding energies are tied to one measured line, so the functionals' agreement on their size shows little, and it's their changes between members that test them. The runs have a frozen core, and on our test molecules r²SCAN's 2p shifts of Al, Si, P and S were on average 6 to 7% larger than all-electron PySCF's, by up to 0.6 eV, and some metals' were off by as large a share or more. A small shift whose initial- and final-state parts nearly cancel can be off by a larger one. A member with unlike atoms of an element gives the sort that its note names. Unless the quantity names an element, that atom can be of another element from one member to the next, as the one that binds comes first. Outside metals each face has its own zero, its vacuum level, so a change of binding energy between faces includes that of their potentials, and spectra wouldn't show it as it stands. Members can differ in their site and coverage, and their own records have the known errors."], "members": [{"member": "bare Si(111), with adatoms and rest atoms (2×2)", "note": "2p3/2 of Cl, bonded to Si of the surface; counted from free HfCl4's Cl bonded to Hf; its sort is unchecked against measurements", "r²SCAN": -2.2, "HSE06": -2.3, "PBEsol": -2.26}, {"member": "Si(111), with one F on each top Si atom", "note": "2p3/2 of Cl, bonded to Si of the surface; counted from free HfCl4's Cl bonded to Hf; its sort is unchecked against measurements", "r²SCAN": -0.77, "HSE06": -0.76, "PBEsol": -0.87}], "agreement": {"margin": 0.1, "all methods": {"on_each_member's_sign": {"agree": 2, "disagree": 0}, "on_each_pair's_order": {"agree": 1, "disagree": 0}}, "HSE06 against r²SCAN": {"on_each_member's_sign": {"agree": 2, "disagree": 0}, "on_each_pair's_order": {"agree": 1, "disagree": 0}, "mean_difference": -0.045, "mean_absolute_difference_as_percent_of_the_mean_size": 3.7, "mean_absolute_difference_in_changes_between_members_as_percent_of_their_mean_size": 7.7}, "PBEsol against r²SCAN": {"on_each_member's_sign": {"agree": 2, "disagree": 0}, "on_each_pair's_order": {"agree": 1, "disagree": 0}, "mean_difference": -0.08, "mean_absolute_difference_as_percent_of_the_mean_size": 5.4, "mean_absolute_difference_in_changes_between_members_as_percent_of_their_mean_size": 2.8}}}, {"quantity": "shift from the substrate's own line, of a surface atom that the species has changed, in eV", "methods_and_checks": ["Plane-wave PAW DFT in VASP 6.6.1, as the difference of total energies with and without a core hole, corrected on a surface for the hole's periodic images. Each functional takes the same structure, which r²SCAN+rVV10 in our DFT code relaxed, mostly from a learned potential's proposal. Each element's binding energies are tied to one measured line, so the functionals' agreement on their size shows little, and it's their changes between members that test them. The runs have a frozen core, and on our test molecules r²SCAN's 2p shifts of Al, Si, P and S were on average 6 to 7% larger than all-electron PySCF's, by up to 0.6 eV, and some metals' were off by as large a share or more. A small shift whose initial- and final-state parts nearly cancel can be off by a larger one. A member with unlike atoms of an element gives the sort that its note names. Unless the quantity names an element, that atom can be of another element from one member to the next, as the one that binds comes first. Outside metals each face has its own zero, its vacuum level, so a change of binding energy between faces includes that of their potentials, and spectra wouldn't show it as it stands. Members can differ in their site and coverage, and their own records have the known errors."], "members": [{"member": "bare Si(111), with adatoms and rest atoms (2×2)", "note": "2p3/2 of surface Si bonded to 3 Si, and to Cl of the species; its sort is unchecked against measurements", "r²SCAN": 0.93, "HSE06": 0.95, "PBEsol": 0.82}, {"member": "Si(111), with one F on each top Si atom", "note": "2p3/2 of surface Si bonded to 3 Si, and to Cl of the species; its sort is unchecked against measurements", "r²SCAN": 0.76, "HSE06": 0.75, "PBEsol": 0.66}], "agreement": {"margin": 0.1, "all methods": {"on_each_member's_sign": {"agree": 2, "disagree": 0}, "on_each_pair's_order": {"agree": 1, "disagree": 0}}, "HSE06 against r²SCAN": {"on_each_member's_sign": {"agree": 2, "disagree": 0}, "on_each_pair's_order": {"agree": 1, "disagree": 0}, "mean_difference": 0.005, "mean_absolute_difference_as_percent_of_the_mean_size": 1.8, "mean_absolute_difference_in_changes_between_members_as_percent_of_their_mean_size": 17.6}, "PBEsol against r²SCAN": {"on_each_member's_sign": {"agree": 2, "disagree": 0}, "on_each_pair's_order": {"agree": 1, "disagree": 0}, "mean_difference": -0.105, "mean_absolute_difference_as_percent_of_the_mean_size": 12.4, "mean_absolute_difference_in_changes_between_members_as_percent_of_their_mean_size": 5.9}}}]}